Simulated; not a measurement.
{"formula": "Rb2CrF6", "space_group": "Fm-3m", "property": "electric field gradients and quadrupole couplings", "method": {"name": "r²SCAN+U (U = 1 eV on Cr)", "program": "dft", "known_error": "In our tests on 74 crystals, none a known magnet or with a U, 83 quadrupole couplings lay typically 10% from the measured ones, but small ones can be far off, and in four salts with nearly degenerate d orbitals Fe's Mössbauer splittings were mostly 1.6 to 3 times too large."}, "notes": ["The gradients are for atoms at rest. Vzz is the tensor's principal value of largest size. A coupling is the size of eQVzz/h, for the isotope's tabulated quadrupole moment Q (Stone, IAEA, INDC(NDS)-0833, 2021).", "The gradients are those of the magnetic state, whose order, uneven filling of the orbitals or slight distortion can give a site a gradient or an asymmetry that the structure's symmetry forbids. Where it makes a site's atoms differ, the largest is given. An NQR line leaves out the hyperfine field of that order, which would split it.", "The remaining notes are on the crystal's structure and ground state.", "A real form can lie above another if it is made at high pressure or temperature. DFT can also misrank two forms, as r²SCAN puts rutile above anatase, and hcp Co above bcc.", "In our tests on five chlorides and bromides, the gap in r²SCAN with a U was up to 1.5 eV too narrow. We have tested no fluoride, whose gap may be several eV too narrow.", "r²SCAN+U can choose the wrong magnetic order, or give one to a crystal that really has none."], "caution": "The crystal's structure or ground state is in some doubt; see the notes after the results.", "structure": {"cell": {"a": 8.49}, "sites": [["Rb", "8c", 0.25, 0.25, 0.25], ["Cr", "4a", 0, 0, 0], ["F", "24e", 0.2153, 0, 0]], "relaxed_in": "r²SCAN+U (U = 1 eV on Cr)", "starting_structure": "a calculated one from the Materials Project"}, "values": {"sites": {"Rb": {"Vzz_1e21_V_per_m2": 0.49, "asymmetry": 0.0, "isotope": "87Rb", "quadrupole_coupling_size_MHz": 1.58, "highest_NQR_line_MHz": 0.791}, "Cr": {"Vzz_1e21_V_per_m2": 11.0, "asymmetry": 0.0, "isotope": "53Cr", "quadrupole_coupling_size_MHz": 40.0, "highest_NQR_line_MHz": 20.0}, "F": {"Vzz_1e21_V_per_m2": 8.63, "asymmetry": 0.45, "Vzz_axis": "along ⟨100⟩ (towards a neighbouring Cr)"}}}, "ground_state": {"method": "r²SCAN+U", "program": "dft", "energy_above_hull_meV_per_atom": 8, "magnetic_order": "ferromagnetic", "kind_of_order_is_decided_in_this_method": false}, "notes_on_the_results": {"notes": ["By Löwdin's projections, F's p orbital along the axis of Vzz holds 1.79 electrons, and the two across it 1.92 each on average. These counts move charge from anions to cations, so they compare only between sites with like neighbours, and to about 0.03 electron. In our tests an imbalance of under 0.2 electron followed the gradient poorly.", "The remaining notes are on the crystal's structure and ground state.", "The crystal lies 8 meV per atom above another structure of this formula, one from OQMD in space group P-3m1.", "The magnetic order is undecided, since the lowest states are too close to rank with confidence.", "The electrons with a U may settle in several states, and this is the lowest that a search found in this cell."]}, "run_times": {"this_property": ["r²SCAN+U single point with electric field gradients (9 atoms, 6×6×6 k-mesh, spin-polarised): 16 s on 4 vCPUs (AMD EPYC).", "r²SCAN+U single point (9 atoms, 6×6×6 k-mesh, spin-polarised): 19 s on 4 vCPUs (AMD EPYC).", "Together these used 2.3 vCPU-minutes."]}}